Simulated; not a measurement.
{"formula": "OsS2", "space_group": "Pa-3", "property": "relaxed structure and ground state", "method": {"name": "r²SCAN+D3", "program": "dft", "in_general": "The crystal is relaxed with density functional theory in a plane-wave PAW code, using r²SCAN+D3, with spin. That is r²SCAN, a meta-GGA functional, with the D3(BJ) correction for dispersion forces. DFT starts from a learned potential's guess (PET-MAD or PET-OMat) where that lies near the starting structure, and from the starting structure too where the guess goes far. A few collinear magnetic orders are tried wherever a moment survives, and the relaxation keeps the starting symmetry unless such an order lowers it. All this is at 0 K, for perfectly ordered crystals, without zero-point energy, spin–orbit coupling or a Hubbard U. D3 adds an attraction between pairs of atoms, whose strength goes by their elements and their numbers of neighbours. It is used with Becke–Johnson damping and without its three-body term. D4 has one, but its pair terms differ too, since they depend on charges and have other fitted numbers. In the binding between layers, chains or molecules, that difference outweighed the triples in about half of 38 crystals that we compared. For some elements the pairs' strength can change abruptly with the number of neighbours, which put steps of up to 75 meV per atom in the energies of their measured crystals as we scaled the cells. Such steps turned up with Cr, Mn, Fe, Co, Ni, Ge, Mo, Tc, Ru, Pd, In, Sn, W, Re, Tl and Pb, though seldom with some of them."}, "structure": {"cell": {"a": 5.617}, "sites": [["Os", "4a", 0, 0, 0], ["S", "8c", 0.3852, 0.3852, 0.3852]], "relaxed_in": "r²SCAN+D3", "starting_structure": "a measured one from the Crystallography Open Database", "before_relaxation": {"space_group": "Pa-3", "cell": {"a": 5.619}, "sites": [["Os", "4a", 0, 0, 0], ["S", "8c", 0.3862, 0.3862, 0.3862]]}}, "values": {"volume_Å3_per_atom": 14.77, "density_g_per_cm3": 9.53, "formation_energy_eV_per_atom": -0.547, "band_gap_eV": 0.16, "least_direct_gap_eV": 0.45, "magnetic_order": "none"}, "measured": ["Measured at an unlisted temperature: a = 5.619 Å (Stingl et al., Zeitschrift für Kristallographie, 1992; COD 9008419). The relaxed volume is 0.1% smaller. In the measured cell, the relaxed fractional coordinates put every atom within 0.01 Å of its measured place."], "notes_on_the_results": {"notes": ["Relaxed OsS₂: space group Pa-3, 12 atoms in the primitive cell, 14.77 Å³ per atom, 9.53 g/cm³", "Neighbours: Os has 6 S at 2.35 Å [OsS₆ octahedron, angles 86 to 94°]. S has 1 S at 2.23 Å and 3 Os at 2.35 Å. The shortest Os–Os distance is 3.97 Å.", "Formation energy: −0.547 eV per atom, from hcp Os (space group P6_3/mmc) and orthorhombic S₈ (space group Fddd).", "Magnetism: no moments survive from a start with parallel spins.", "Band gap (r²SCAN+D3): 0.16 eV, indirect, from a point near k = (0.45, 0, 0) to Γ. The least direct gap is 0.45 eV, at Γ. Here k is in the reciprocal axes of the conventional cell."]}, "run_times": {"this_calculation": ["r²SCAN+D3 single point, 5 runs (12 atoms): from 4 s (5×5×5 k-mesh, light settings) to 13 s (54 k-points, spin-polarised) on 4 vCPUs (Intel Xeon), summing to 38 s.", "r²SCAN+D3 relaxation (12 atoms, 5×5×5 k-mesh, 6 steps): 22 s on 4 vCPUs (Intel Xeon).", "r²SCAN+D3 single point with band energies, 3 runs (12 atoms, 128 k-points): from 6 s (bands at 13 k-points) to 14 s (bands at 59 k-points) on 4 vCPUs (Intel Xeon), summing to 28 s.", "s-dftd3, D3 dispersion energies at several volumes (12 atoms): 1 s on 4 vCPUs (AMD EPYC).", "Together these used 5.9 vCPU-minutes."]}}